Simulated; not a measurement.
{"formula": "K4MgNp3O12", "space_group": "Im-3m", "property": "magnetic ground state among collinear orders", "method": {"name": "r²SCAN+U (U = 1 eV on Np)", "program": "dft", "known_error": "Our tests don't give its error for the magnetic order of a compound of Np or Pu, and it can choose the wrong order, or give one to a crystal that really has none."}, "notes": ["The moments are spins alone, and a site's is that within a sphere whose radius is about 0.4 of its atom's shortest bond.", "A label such as O2 counts that element's sites, in the structure's order.", "The values with spin–orbit coupling rest on a further run, with no atom moved and the spins started along c. All the others leave it out. A small change in an actinide's spin doesn't show that the coupling matters little.", "The moments on neptunium are the spins alone, without the orbital moment, which opposes the spin and is usually as large or larger. The real moments on neptunium, and their order, may be quite different, or they may vanish.", "With spin–orbit coupling a gap in r²SCAN+U is usually too narrow, so it needn't be nearer the real one than the gap without."], "caution": "Some of these results are doubtful; see the notes after them.", "values": {"magnetic_order": "antiferromagnetic", "kind_of_order_is_decided_in_this_method": true, "net_moment_μB_per_formula_unit": 0.0, "site_moments_μB": {"Np": [1.01, -1.01], "O2": [0.05, -0.05]}, "with_spin_orbit": {"sizes_of_spin_moments_μB": {"Np": 0.94}}, "without_it_on_the_same_k_points": {"sizes_of_spin_moments_μB": {"Np": 1.01}}, "list_of_orders": [{"order": "the ground state's order (spins opposed in all of the Np–Np pairs at 4.20 Å)", "energy_meV_per_magnetic_atom": -17.7}, {"order": "spins opposed in 2/3 of the Np–Np pairs at 4.20 Å", "energy_meV_per_magnetic_atom": -12.3}, {"order": "spins opposed in 1/3 of the Np–Np pairs at 4.20 Å", "energy_meV_per_magnetic_atom": -6.2}, {"order": "parallel spins", "energy_meV_per_magnetic_atom": 0}]}, "structure": {"cell": {"a": 8.405}, "sites": [["K", "8c", 0.25, 0.25, 0.25], ["Mg", "2a", 0, 0, 0], ["Np", "6b", 0, 0.5, 0.5], ["O", "12d", 0.25, 0, 0.5], ["O", "12e", 0.2664, 0, 0]], "relaxed_in": "r²SCAN+U (U = 1 eV on Np)", "starting_structure": "a calculated one from the Alexandria database"}, "ground_state": {"method": "r²SCAN+U", "program": "dft", "energy_above_hull_meV_per_atom": 16}, "notes_on_the_results": {"notes": ["By their coarse meshes of k-points, the list's energies can be several meV off.", "Spins are opposed in all of the Np–Np pairs at 4.20 Å and in none at 5.94 Å. The spins form alternating (111) layers, 2.4 Å apart. The pairs that O bridges at over 140° are Np–O–Np at 4.20 Å (180°), all opposed.", "This is the lowest state found from five collinear starts. The list's distances and energies, per Np, are from rougher runs with fewer k-points, on the structure relaxed from parallel spins. With the full k-points, and relaxed only where that promised a gain, this state lies 17.9 meV per Np below parallel spins. Relaxing this order promised next to no gain, so its structure is the one to which the parallel start relaxed. The list leaves out the state without moments, which lies at +902.", "The electrons with a U may settle in several states, and this is the lowest that a search found in this cell.", "The ground state's band edges weren't searched for again with spin–orbit coupling, so its gap with that may be too wide."]}}